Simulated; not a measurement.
{"formula": "FeNiGaAl", "space_group": "Pmmm", "property": "magnetic ordering temperature, exchange couplings and magnons", "method": {"name": "r²SCAN linear response, with a classical Monte Carlo", "program": "The DFT code and UppASD 6.0.2"}, "notes": ["The spins are turned slightly, with all the electrons free to relax, and the energy is mapped on E = −Σ J e·e over pairs of unit vectors, so a positive J favours parallel spins.", "The Curie–Weiss temperature is much rougher than an ordering temperature, and can have the wrong sign where couplings compete.", "A coupling's neighbours are the number of such pairs that an atom of its first site has, on average.", "The remaining notes are on the crystal's structure and ground state.", "r²SCAN puts the magnetic metals Cr, Fe and Co too low in energy beside many of their compounds, so one that has been made can seem unstable, most of all where that element is among its competing phases.", "r²SCAN can give a metal moments that are too large, or that the real one lacks, and can choose the wrong order."], "caution": "Some of these results are doubtful; see the notes after them.", "structure": {"cell": {"a": 2.914, "b": 4.061, "c": 4.078}, "sites": [["Fe", "1a", 0, 0, 0], ["Ni", "1g", 0, 0.5, 0.5], ["Ga", "1f", 0.5, 0.5, 0], ["Al", "1d", 0.5, 0, 0.5]], "relaxed_in": "r²SCAN", "starting_structure": "a calculated one from the Alexandria database"}, "values": {"neel_temperature_K": 1130, "mean_field_temperature_K": 1340, "curie_weiss_temperature_K": -418, "model_keeps_the_order": true, "magnon_bandwidth_meV": 516, "fastest_magnon_speed_km_per_s": 170, "slowest_magnon_speed_km_per_s": 130, "mean_spins_with_what_they_induce_μB": {"Fe": 1.7}, "chief_couplings": [{"pair": "Fe–Fe", "distance_Å": 2.91, "neighbours": 2, "spins": "opposed", "J_meV": -61.7}, {"pair": "Fe–Fe", "distance_Å": 4.06, "neighbours": 2, "spins": "opposed", "J_meV": -15.8}, {"pair": "Fe–Fe", "distance_Å": 4.08, "neighbours": 2, "spins": "opposed", "J_meV": -15.1}, {"pair": "Fe–Fe", "distance_Å": 5.01, "neighbours": 4, "spins": "parallel", "J_meV": 8.5}, {"pair": "Fe–Fe", "distance_Å": 5.01, "neighbours": 4, "spins": "parallel", "J_meV": 0.8}, {"pair": "Fe–Fe", "distance_Å": 5.76, "neighbours": 4, "spins": "parallel", "J_meV": 14.9}, {"pair": "Fe–Fe", "distance_Å": 6.45, "neighbours": 8, "spins": "opposed", "J_meV": -4.4}]}, "ground_state": {"method": "r²SCAN", "program": "dft", "energy_above_hull_meV_per_atom": 61, "magnetic_order": "antiferromagnetic"}, "notes_on_the_results": {"notes": ["In this calculation it is a metal.", "All of one atom's couplings add up to: Fe +346 meV. In such a sum each counts as positive where it favours this order. The model fades them out between 12 and 24 Å, and each sum is of the faded ones, though the chief couplings are given whole. In the model, parallel spins lie 227 meV per spin above this order, with the structure held.", "In the model this order is stable against every small turn, so no spiral, canting or other order lies lower.", "The magnons are from linear spin-wave theory without anisotropy. The higher magnons would be broadened by the electrons' spin flips.", "The response is on a k-mesh of 864 points, with a smearing of 0.1 eV.", "A metal's distant couplings converge slowly. In our test on 142 metals of up to 16 atoms, by the force theorem, a k-mesh 1.5 times as fine, with the couplings faded out by 36 Å, changed the mean-field temperature by a median 1%. It changed those stiffnesses and magnon speeds that we would give as values by a median 3%, and one in ten by over 14%, and it reversed the order's stability against small turns in 9 of the metals."]}, "run_times": {"this_property": ["r²SCAN single point (8 atoms, 192 k-points, spin-polarised, light settings): 9 s on 4 vCPUs (AMD EPYC).", "r²SCAN single point with exchange couplings (8 atoms, 864 k-points, spin-polarised): 23 min on 4 vCPUs (Intel Xeon).", "UppASD, classical Heisenberg Monte Carlo temperature scan with the model's ground state and spin waves (2 spins and 1,204 couplings per cell, supercells of some thousands of spins): 3.6 min on 4 vCPUs (AMD EPYC).", "Together these used 1.8 vCPU-hours."]}}